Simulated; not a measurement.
{"formula": "Cu5Sc5O13", "space_group": "P1", "property": "effective masses", "method": {"name": "r²SCAN without spin–orbit coupling or phonons, as the bare bands' conductivity masses, averaged over each edge's carriers at 300 K", "program": "The DFT code and BoltzTraP2 26.3.1", "known_error": "We have no test on magnets or on bands as narrow as its electrons' and holes', whose masses depend strongly on the functional, and whose real carriers often hop as small polarons."}, "notes": ["A carrier's mass is the harmonic mean over directions.", "The distance to the next band is the least at one k-point, among the states within 0.1 eV of the edge.", "A density-of-states mass is that of one band with both spins which would hold as many carriers.", "The moments are held in their order, which a real crystal may have lost at 300 K. Another order, even of nearly the same energy, can halve or double a heavy mass.", "Coordinates of k are in the reciprocal axes of the conventional cell.", "The remaining notes are on the crystal's structure and ground state.", "r²SCAN can choose the wrong magnetic order, or give one to a crystal that really has none."], "caution": "Some of these results are doubtful; see the notes after them.", "structure": {"cell": {"a": 5.748, "b": 5.948, "c": 8.702, "alpha": 71.32, "beta": 70.71, "gamma": 81.2}, "sites": [["Cu", "1a", 0, 0, 0], ["Cu", "1a", 0.16, 1.0007, 0.6283], ["Cu", "1a", 0.3537, 0.0085, 0.2411], ["Cu", "1a", 0.5577, 1, 0.8449], ["Cu", "1a", 0.7501, 0.0157, 0.4428], ["Sc", "1a", 0.0619, 0.5141, 0.3305], ["Sc", "1a", 0.2613, 0.4582, 0.9442], ["Sc", "1a", 0.4607, 0.5545, 0.524], ["Sc", "1a", 0.6643, 0.5118, 0.1282], ["Sc", "1a", 0.8616, 0.4602, 0.7379], ["O", "1a", 0.1625, 0.67, 0.7115], ["O", "1a", 0.1643, 0.3328, 0.5536], ["O", "1a", 0.2903, 0.0557, 0.0381], ["O", "1a", 0.3415, 0.3321, 0.1846], ["O", "1a", 0.3866, 0.6872, 0.2847], ["O", "1a", 0.4232, 0.9568, 0.446], ["O", "1a", 0.5272, 0.3358, 0.7482], ["O", "1a", 0.5726, 0.6648, 0.8963], ["O", "1a", 0.7424, 0.3426, 0.3713], ["O", "1a", 0.813, 0.6899, 0.4996], ["O", "1a", 0.8956, 0.0486, 0.8035], ["O", "1a", 0.9147, 0.3235, 0.979], ["O", "1a", 0.9911, 0.6703, 0.0928]], "relaxed_in": "r²SCAN", "starting_structure": "a calculated one from the Materials Project"}, "values": {"electron_mass_mₑ": 4.7, "electron_masses_by_direction_mₑ": {"at 8° from [101]": 3.0, "at 19° from b": 6.2, "at 22° from [11−1]": 7.1}, "electron_density_of_states_mass_mₑ": 3.8, "effective_density_of_conduction_states_at_300_K_per_cm3": 1.9e+20, "conduction_bottom_at": "Γ", "distance_to_the_next_conduction_band_of_its_spin_eV": 0.06, "distance_to_the_conduction_bottom_of_the_other_spin_eV": 0.1, "hole_mass_mₑ": 3.1, "hole_masses_by_direction_mₑ": {"at 20° from [111]": 2.0, "at 17° from [10−1]": 3.6, "at 21° from [1−11]": 5.3}, "hole_density_of_states_mass_mₑ": 1.8, "effective_density_of_valence_states_at_300_K_per_cm3": 6e+19, "valence_top_at": "zone-boundary point k = (0.5, 0.5, 0)", "distance_to_the_next_valence_band_of_its_spin_eV": 0.29, "distance_to_the_valence_top_of_the_other_spin_eV": 0.53}, "ground_state": {"method": "r²SCAN", "program": "dft", "energy_above_hull_meV_per_atom": 59, "magnetic_order": "ferrimagnetic"}, "notes_on_the_results": {"notes": ["HSE06 puts the conduction bottom near k = (0, 0.25, −0.25), so the electrons' masses may differ from these.", "The gap of these bands, 0.24 eV, is well under HSE06's, 0.81, but HSE06 can overstate the gaps of such compounds, so either may be the nearer.", "The real crystal may be a metal, without these band edges.", "The remaining notes are on the crystal's structure and ground state.", "Without a U, the gap in r²SCAN of a compound with moments on an open d shell can be several times too narrow."]}, "run_times": {"this_property": ["r²SCAN single point with band energies, 5 runs (23 atoms, 432 k-points, spin-polarised): from 2.7 min (bands at 65 k-points) to 4.0 min (bands at 320 k-points) on 16 vCPUs (AMD EPYC), summing to 17 min.", "BoltzTraP2, band interpolation and Boltzmann transport (23 atoms, 6 bands, 438 irreducible k-points): 10 s on 4 vCPUs (AMD EPYC).", "Together these used 4.6 vCPU-hours."]}}